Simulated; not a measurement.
{"formula": "LaZn4Si3", "space_group": "P4/mmm", "property": "electric field gradients and quadrupole couplings", "method": {"name": "r²SCAN", "program": "dft", "known_error": "In our tests on 74 crystals, 83 quadrupole couplings of various elements lay typically 10% from the measured ones, and within 25% four times in five, though small ones can be far off."}, "notes": ["The gradients are for atoms at rest. Vzz is the tensor's principal value of largest size. A coupling is the size of eQVzz/h, for the isotope's tabulated quadrupole moment Q (Stone, IAEA, INDC(NDS)-0833, 2021). A site's number counts its element's sites in the structure's order."], "caution": "Some of these results are doubtful; see the notes after them.", "values": {"sites": {"La": {"Vzz_1e21_V_per_m2": 3.06, "asymmetry": 0.0, "Vzz_axis": "along c", "isotope": "139La", "quadrupole_coupling_size_MHz": 15.2, "highest_NQR_line_MHz": 3.26}, "Zn": {"Vzz_1e21_V_per_m2": -2.61, "asymmetry": 0.01, "isotope": "67Zn", "quadrupole_coupling_size_MHz": 7.7, "highest_NQR_line_MHz": 2.31}, "Si1": {"Vzz_1e21_V_per_m2": -0.8, "asymmetry": 0.0}, "Si2": {"Vzz_1e21_V_per_m2": 0.92, "asymmetry": 0.0}}}, "structure": {"cell": {"a": 4.382, "c": 7.454}, "sites": [["La", "1a", 0, 0, 0], ["Zn", "4i", 0, 0.5, 0.3252], ["Si", "1b", 0, 0, 0.5], ["Si", "2h", 0.5, 0.5, 0.1565]], "relaxed_in": "r²SCAN", "starting_structure": "a calculated one from the Alexandria database"}, "ground_state": {"method": "r²SCAN", "program": "dft", "energy_above_hull_meV_per_atom": 69, "magnetic_order": "none"}, "notes_on_the_results": {"notes": ["At Zn, Si1 and Si2, a coarser mesh of k-points may change the gradient by up to a quarter, or by 0.04 × 10²¹ V/m² where it is small."]}, "run_times": {"this_property": ["r²SCAN single point with electric field gradients (8 atoms, 2,704 k-points): 11 s on 16 vCPUs (AMD EPYC).", "r²SCAN single point with electric field gradients (8 atoms, 1,280 k-points): 23 s on 4 vCPUs (AMD EPYC).", "Together these used 4.5 vCPU-minutes."]}}